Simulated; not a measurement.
{"material": "amorphous SiO₂/largely crystalline HfO₂ with an oxide layer of 75% Te and 25% Sr", "family": "dipole layers between amorphous silica and largely crystalline hafnia", "design": {"dopant": "Sr", "codopant": "Te", "share": 75}, "added_cations_1e14_per_cm2": {"Sr": 1.81, "Te": 5.44}, "method": "Learned potentials made this structure. NEP89 quenched the two films, and PET-MAD relaxed them, and then, with every mass set to 25 u, melted the middle of the stack at 5000 K, held it at 3200 K for 4.5 ps, cooled it to 1400 K in 9 ps and then to 100 K, and relaxed it. r²SCAN at 500 eV (PAW, Γ point, dipole correction) then relaxed it for up to 12 steps, towards 0.12 eV/Å. Atoms tagged 0 stayed where the potentials put them, and those tagged 2 moved as one body. The undoped stacks' and crystalline oxides' values were calculated beforehand in the DFT code, with the same PAW files. A threshold shift is the vacuum step of a blank, which is the same stack with a layer of HfO₂, less this stack's.", "check_against_measurements": "This method missed its check: for six elements, differences between mean shifts were 0.32 V off, where 0.25 was allowed and predicting no change gives 0.44. That supports a large change's direction, and not its size. The other quantities are unchecked. Measured with Sr alone, in other stacks: the most negative of five caps of unknown dose (Kirsch et al., Applied Physics Letters, 2008), whose shifts were 0.25 to 0.6 V in size (Sivasubramani et al., VLSI Symposium 2007). No measured shift was compared for Te.", "limits": "There is no silicon channel, gate metal or fixed charge, and the layer was put at the interface by hand. The potentials have no explicit long-range electrostatics. PET-MAD's energies favour large dipoles more than r²SCAN's do, so it probably exaggerates differences between layers. The slab's free faces can set its gap. The melt's height is fixed by an assumed volume for each oxide, which the added thickness mostly repeats.", "note": "This is one small glass. Its step scatters from glass to glass by 0.6 to 1.2 V, depending on the layer, so only the mean of many is a prediction. A state's shares are as the DFT code divides it among the atoms, and another division would give other shares.", "zero_of_the_shifts": "The blank only adds HfO₂ to HfO₂, which should shift nothing, yet its vacuum step lies 0.26 ± 0.05 V from that of the stack with no layer, for an unknown cause. So the zero of these shifts is unsure by about that much, and those from the blank were mostly more negative than the measured ones.", "threshold_shift_of_all_cells_V": {"mean": -0.873, "standard_error": 0.079, "cells": 127, "mean_from_the_stack_with_no_layer": -0.61}, "r2SCAN": {"vacuum_step_hafnia_less_silica_eV": 0.317, "slab_gap_eV": 2.953, "highest_filled_state_shares": {"Si": 0.0, "O": 0.95, "Hf": 0.05, "Te": 0.0, "Sr": 0.0}, "lowest_empty_state_shares": {"Si": 0.01, "O": 0.45, "Hf": 0.05, "Te": 0.48, "Sr": 0.01}, "threshold_shift_V": -1.825, "largest_force_left_eV_per_angstrom": 0.093, "dopants": {"Sr": {"effective_coordination_number": 5.32, "oxygen_bond_angstrom": 2.491, "share_of_its_oxygens_on_Si": 0.1, "share_of_its_oxygens_on_Hf": 0.6}, "Te": {"effective_coordination_number": 3.3, "oxygen_bond_angstrom": 1.932, "share_of_its_oxygens_on_Si": 0.21, "share_of_its_oxygens_on_Hf": 0.53}}, "Si_O_Si_bridges": 45, "oxygens_on_one_Si": 6, "O_O_bonds": 0}, "structure_from_the_learned_potentials": {"cell_angstrom": [10.5, 10.5, 30.0], "elements": "Si O O O O O O Si O Si O O Si O Si Si O O O O O O O Si O Si Si Si O Si O O Si O Si O O O Si Si O O O O O O Si Si O O O O O O Si Si O O O O O Si Si O O O O Si O Si O Si O Hf Hf O Hf Hf Hf O O Hf Hf O O Hf Hf O Hf O O O O O O O Hf O Hf Hf O O O Hf O O O O O O Hf O O Hf O O O Hf O O O Hf O O O Hf O Hf O O O O O O O Hf Hf O Hf Hf O O O O Te O O O O Te Te O O Te O Sr O Sr O Te O O O O Te O", "tags": "0001010101010001011001101010100111000001011010011110001100101100101111101222212122212212112121222111122122112211111112222221122111212121122121111111111111111111111111", "positions_angstrom": [[4.192, 7.309, 6.32], [10.113, 2.678, 6.996], [5.676, 0.878, 5.198], [3.15, 2.604, 13.124], [7.445, 2.252, 6.704], [2.924, 7.721, 12.473], [2.158, 2.069, 6.475], [6.997, 3.218, 12.458], [2.629, 6.923, 6.092], [0.847, 7.153, 16.021], [1.363, 6.406, 8.421], [1.896, 6.132, 10.798], [7.486, 5.762, 8.654], [6.693, 7.176, 8.541], [5.198, 10.013, 6.017], [8.074, 1.764, 10.382], [8.448, 8.192, 6.454], [7.662, 5.079, 10.066], [9.26, 2.813, 10.907], [10.499, 6.681, 6.053], [5.989, 3.708, 5.33], [3.53, 3.074, 10.577], [10.453, 7.792, 9.966], [3.377, 1.341, 7.27], [8.899, 1.614, 15.717], [1.363, 6.176, 6.793], [9.866, 8.558, 11.247], [5.959, 2.256, 6.08], [5.795, 7.456, 15.056], [1.162, 3.162, 7.156], [6.44, 9.789, 7.038], [6.819, 2.651, 10.916], [0.643, 6.342, 9.854], [10.24, 10.141, 11.19], [8.837, 1.728, 7.301], [5.156, 6.067, 5.961], [8.263, 9.516, 8.857], [6.666, 4.734, 7.7], [5.213, 7.354, 9.158], [0.774, 0.558, 12.06], [4.788, 8.552, 5.414], [5.578, 10.362, 15.188], [4.459, 6.592, 10.354], [4.737, 2.256, 7.18], [7.531, 0.309, 10.89], [1.644, 3.34, 8.712], [6.424, 5.077, 6.106], [7.345, 9.328, 10.201], [8.245, 8.38, 11.227], [7.547, 2.19, 13.561], [10.364, 1.341, 13.207], [8.926, 6.031, 7.971], [8.643, 1.626, 8.908], [3.774, 10.405, 6.686], [3.925, 3.596, 12.066], [8.853, 4.411, 10.975], [4.245, 7.67, 7.918], [7.83, 5.786, 5.606], [5.815, 8.776, 10.007], [1.404, 4.589, 6.47], [8.078, 4.479, 12.422], [1.595, 8.394, 13.196], [8.938, 6.659, 6.46], [8.978, 0.225, 6.688], [1.668, 5.778, 16.293], [2.813, 1.052, 8.768], [10.152, 5.215, 10.493], [2.332, 2.259, 9.788], [1.466, 1.57, 10.995], [3.269, 6.465, 11.492], [3.611, 5.146, 12.318], [8.029, 9.513, 7.246], [9.876, 9.618, 19.037], [9.565, 1.529, 24.375], [4.317, 9.362, 23.274], [0.818, 7.923, 24.799], [6.066, 1.527, 24.376], [0.72, 3.047, 19.327], [9.565, 6.778, 24.374], [4.358, 9.602, 21.057], [2.567, 8.246, 22.982], [7.815, 9.365, 23.278], [2.566, 6.775, 24.371], [4.061, 4.43, 21.127], [0.813, 5.482, 24.741], [0.816, 4.112, 23.273], [9.533, 5.665, 20.682], [7.811, 5.485, 24.748], [2.564, 0.578, 20.688], [0.837, 9.581, 21.143], [7.817, 2.677, 24.801], [1.563, 7.966, 14.75], [6.066, 2.998, 22.986], [0.751, 6.828, 20.617], [7.817, 7.926, 24.802], [4.315, 7.923, 24.8], [7.815, 4.115, 23.276], [2.632, 2.093, 19.215], [7.609, 8.518, 18.962], [6.103, 0.566, 20.719], [7.788, 9.615, 20.937], [2.566, 2.995, 22.981], [4.314, 2.674, 24.8], [2.525, 4.105, 16.891], [7.811, 0.236, 24.75], [9.554, 0.276, 22.79], [9.846, 9.811, 15.261], [2.746, 2.145, 15.929], [0.818, 2.674, 24.799], [2.562, 0.271, 22.789], [2.47, 5.662, 20.665], [5.958, 7.48, 19.272], [9.871, 6.605, 15.594], [4.412, 8.654, 19.161], [0.733, 1.586, 20.791], [8.1, 10.1, 17.366], [9.556, 4.401, 19.076], [0.817, 9.362, 23.273], [9.565, 8.25, 22.986], [6.061, 0.275, 22.79], [0.813, 0.233, 24.743], [4.316, 4.113, 23.273], [2.563, 5.521, 22.788], [7.889, 1.654, 20.945], [4.268, 8.691, 17.123], [6.066, 6.775, 24.375], [6.06, 5.524, 22.788], [4.327, 3.172, 19.64], [9.446, 1.811, 18.945], [2.496, 4.566, 18.935], [4.316, 0.232, 24.745], [7.369, 3.559, 17.342], [6.067, 8.248, 22.986], [6.15, 4.655, 19.32], [9.554, 5.525, 22.789], [7.84, 3.198, 19.572], [9.54, 0.415, 20.651], [9.566, 2.999, 22.986], [2.566, 1.526, 24.373], [1.075, 8.415, 19.387], [4.316, 5.481, 24.744], [8.73, 7.177, 19.838], [8.019, 4.338, 21.173], [0.847, 4.317, 21.05], [6.074, 4.969, 17.46], [2.516, 9.815, 19.119], [4.327, 1.649, 21.016], [5.992, 10.047, 18.959], [4.588, 3.609, 17.499], [4.135, 2.642, 14.802], [4.526, 8.827, 15.269], [6.07, 2.109, 19.29], [1.749, 10.005, 12.861], [8.78, 0.599, 14.089], [7.475, 5.41, 15.382], [6.31, 1.157, 17.053], [2.981, 7.279, 19.6], [9.437, 4.15, 16.119], [0.818, 3.196, 17.301], [7.879, 7.231, 15.335], [5.44, 3.564, 12.705], [0.826, 8.062, 17.362], [0.138, 7.957, 12.556], [3.755, 4.44, 15.152], [9.857, 0.16, 17.085], [7.705, 7.408, 17.197]]}, "structure_after_r2SCAN": {"cell_angstrom": [10.5, 10.5, 30.0], "elements": "Si O O O O O O Si O Si O O Si O Si Si O O O O O O O Si O Si Si Si O Si O O Si O Si O O O Si Si O O O O O O Si Si O O O O O O Si Si O O O O O Si Si O O O O Si O Si O Si O Hf Hf O Hf Hf Hf O O Hf Hf O O Hf Hf O Hf O O O O O O O Hf O Hf Hf O O O Hf O O O O O O Hf O O Hf O O O Hf O O O Hf O O O Hf O Hf O O O O O O O Hf Hf O Hf Hf O O O O Te O O O O Te Te O O Te O Sr O Sr O Te O O O O Te O", "tags": "0001010101010001011001101010100111000001011010011110001100101100101111101222212122212212112121222111122122112211111112222221122111212121122121111111111111111111111111", "positions_angstrom": [[4.192, 7.309, 6.32], [10.113, 2.678, 6.996], [5.676, 0.878, 5.198], [3.368, 2.644, 13.109], [7.445, 2.252, 6.704], [3.065, 7.819, 12.553], [2.158, 2.069, 6.475], [7.004, 3.376, 12.397], [2.629, 6.923, 6.092], [1.049, 7.433, 16.02], [1.363, 6.406, 8.421], [1.899, 6.603, 10.76], [7.486, 5.762, 8.654], [6.693, 7.176, 8.541], [5.198, 10.013, 6.017], [8.073, 1.816, 10.377], [8.448, 8.192, 6.454], [7.761, 5.108, 10.054], [9.296, 2.838, 10.88], [10.499, 6.681, 6.053], [5.989, 3.708, 5.33], [3.587, 3.088, 10.514], [10.3, 7.839, 9.916], [3.377, 1.341, 7.27], [8.92, 1.94, 15.639], [1.363, 6.176, 6.793], [9.875, 8.654, 11.246], [5.959, 2.256, 6.08], [6.028, 7.801, 15.229], [1.162, 3.162, 7.156], [6.44, 9.789, 7.038], [6.844, 2.751, 10.87], [0.629, 6.462, 9.847], [10.25, 10.234, 11.148], [8.837, 1.728, 7.301], [5.156, 6.067, 5.961], [8.263, 9.516, 8.857], [6.666, 4.734, 7.7], [5.213, 7.354, 9.158], [0.765, 0.659, 12.043], [4.788, 8.552, 5.414], [5.969, 10.668, 15.078], [4.496, 6.594, 10.378], [4.737, 2.256, 7.18], [7.477, 0.375, 10.852], [1.644, 3.34, 8.712], [6.424, 5.077, 6.106], [7.339, 9.371, 10.213], [8.248, 8.492, 11.287], [7.423, 2.318, 13.508], [10.377, 1.416, 13.199], [8.926, 6.031, 7.971], [8.643, 1.626, 8.908], [3.774, 10.405, 6.686], [3.952, 3.685, 11.989], [8.957, 4.447, 10.968], [4.245, 7.67, 7.918], [7.83, 5.786, 5.606], [5.82, 8.788, 9.99], [1.404, 4.589, 6.47], [8.181, 4.554, 12.399], [1.701, 8.551, 13.162], [8.938, 6.659, 6.46], [8.978, 0.225, 6.688], [1.946, 6.108, 16.271], [2.813, 1.052, 8.768], [10.288, 5.235, 10.522], [2.357, 2.281, 9.781], [1.469, 1.674, 10.988], [3.276, 6.586, 11.508], [3.347, 5.153, 12.208], [8.029, 9.513, 7.246], [10.096, 9.96, 18.946], [9.758, 1.89, 24.339], [4.51, 9.723, 23.238], [1.011, 8.284, 24.763], [6.259, 1.888, 24.34], [0.94, 3.411, 19.301], [9.758, 7.139, 24.338], [4.534, 9.955, 21.009], [2.76, 8.607, 22.946], [8.008, 9.726, 23.241], [2.76, 7.136, 24.335], [4.247, 4.8, 21.096], [1.006, 5.844, 24.705], [1.009, 4.473, 23.237], [9.707, 6.02, 20.649], [8.004, 5.846, 24.712], [2.761, 0.934, 20.658], [1.017, 9.933, 21.089], [8.01, 3.038, 24.765], [1.686, 8.278, 14.739], [6.259, 3.359, 22.95], [0.92, 7.169, 20.526], [8.01, 8.288, 24.766], [4.508, 8.284, 24.764], [8.008, 4.476, 23.24], [2.844, 2.446, 19.188], [7.756, 8.859, 18.913], [6.29, 0.921, 20.702], [7.988, 9.968, 20.879], [2.759, 3.356, 22.944], [4.507, 3.035, 24.764], [2.741, 4.414, 16.857], [8.004, 0.597, 24.714], [9.747, 0.637, 22.754], [9.741, 10.043, 15.389], [3.117, 2.355, 15.987], [1.012, 3.035, 24.763], [2.755, 0.632, 22.753], [2.652, 6.019, 20.641], [6.085, 7.794, 18.985], [10.098, 6.843, 15.566], [4.568, 9.046, 19.073], [0.918, 1.948, 20.737], [8.193, 10.614, 17.535], [9.762, 4.746, 19.038], [1.01, 9.723, 23.237], [9.758, 8.611, 22.95], [6.254, 0.636, 22.754], [1.006, 0.594, 24.707], [4.509, 4.474, 23.237], [2.756, 5.882, 22.752], [8.102, 1.995, 20.896], [4.421, 9.327, 17.031], [6.259, 7.136, 24.339], [6.253, 5.885, 22.752], [4.526, 3.536, 19.639], [9.663, 2.143, 18.868], [2.689, 4.914, 18.9], [4.51, 0.593, 24.709], [7.544, 3.918, 17.363], [6.26, 8.609, 22.95], [6.356, 5.002, 19.343], [9.747, 5.886, 22.753], [8.037, 3.542, 19.545], [9.736, 0.751, 20.621], [9.759, 3.36, 22.95], [2.759, 1.887, 24.337], [1.296, 8.753, 19.338], [4.509, 5.842, 24.708], [8.811, 7.51, 19.863], [8.226, 4.674, 21.136], [1.049, 4.673, 21.015], [6.284, 5.356, 17.502], [2.706, 10.184, 19.073], [4.516, 2.017, 21.007], [6.142, 10.386, 18.972], [4.803, 4.031, 17.469], [4.368, 2.923, 14.758], [4.814, 9.215, 15.209], [6.254, 2.459, 19.279], [1.822, 10.136, 12.757], [8.753, 0.782, 14.147], [7.688, 5.753, 15.428], [6.362, 1.521, 17.048], [3.18, 7.644, 19.582], [9.597, 4.408, 16.127], [1.047, 3.517, 17.245], [8.152, 7.543, 15.31], [5.487, 3.938, 12.51], [1.026, 8.338, 17.352], [0.245, 8.08, 12.51], [3.841, 4.678, 15.019], [9.953, 0.551, 17.151], [8.129, 7.876, 17.142]]}, "run_times": ["melt and quench of 2 cells with the learned potential PET-MAD, 64 runs (166 atoms): 2,461 to 4,590 s each on 4 vCPUs (AMD EPYC, Intel Xeon).", "r²SCAN relaxation, 128 runs (166 atoms): 135 to 1,340 s each on 16 vCPUs (AMD EPYC, Intel Xeon).", "HSE06 single point, 3 runs (166 atoms): 553 to 999 s each on 16 vCPUs (AMD EPYC, Intel Xeon)."]}